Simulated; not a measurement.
{"formula": "GeSi", "space_group": "F-43m", "property": "point defect", "of": {"defect": "Mg on Ge's site"}, "method": {"name": "HSE06 supercell at one k-point, with the atoms relaxed from where r²SCAN left them after a search in PBEsol, and corrected for its size, with r²SCAN's changes of energy in a larger supercell of 128 atoms", "program": "VASP 6.6.1, with our DFT code for the band gap and the permittivities, our DFT code for the step to the valence-band top, and pydefect 0.10.1 for the correction", "known_error": "This sort of defect wasn't checked systematically, but donors' levels deeper than 0.1 eV were 0.3 eV from measured ones on average, and anion vacancies' 0.5 eV; those tests had no larger supercell and no relaxation in the hybrid. This method failed a later check on impurities of many sorts, though it would have passed without the cases in Ge. It missed 11 of 52 measured levels, and we allowed at most a fifth. With each missed one put at a band edge, it was off by 17% of the gap on average, and a guess of mid-gap by 24%. That leaves out 54 more, which it hadn't settled or hadn't been run for. Of the 33 in hosts other than Ge it missed 2, and was off by 9%, against that guess's 24%. Any check of this hybrid's levels against measurement, here or in the notes, used r²SCAN's step from the supercell's highest filled level to the valence-band top. None was repeated with the hybrid's own step, which is used here. That step is calculated in our DFT code, and is taken to be the same in VASP."}, "notes": ["Each charge's spin was chosen at a k-point that splits degenerate levels, and in PBEsol unless another came close there, so a higher one may be the true one. Only the nearest neighbours are listed, so longer bonds may be left out."], "caution": "Some of these results are doubtful; see the notes after them.", "structure": {"cell": {"a": 5.545}, "sites": [["Ge", "4a", 0, 0, 0], ["Si", "4c", 0.25, 0.25, 0.25]], "relaxed_in": "r²SCAN", "starting_structure": "a calculated one from the Materials Project"}, "values": {"host_band_gap_eV": 1.1, "stable_charges": [0, -1, -2], "further_charges_may_be_stable": true, "transition_levels": [{"charges": "0/-1", "above_valence_band_eV": 0.38, "below_conduction_band_eV": 0.72}, {"charges": "-1/-2", "above_valence_band_eV": 0.73, "below_conduction_band_eV": 0.36}], "capture_of_a_carrier": {"charge_before": 0, "captures": "electron", "zero_phonon_line_eV": 0.72, "relaxation_energy_eV": 0.14, "mean_phonon_energy_meV": 37, "huang_rhys_factor": null, "classical_barrier_to_nonradiative_capture_eV": null, "emission_peak_if_radiative_eV": 0.58, "emission_width_at_300_K_eV": 0.22}}, "ground_state": {"method": "r²SCAN", "program": "our DFT code", "energy_above_hull_meV_per_atom": 13, "magnetic_order": "none"}, "notes_on_the_results": {"notes": ["Charges from +2 to −2 were calculated, in a supercell of 54 atoms whose images lie 11.8 Å apart. There, at one mean-value k-point, away from Γ, VASP relaxed 14 defect structures with PBEsol, and then, with r²SCAN, the best at each charge that the defect held. A relaxation stops, often at its first step in the second functional, once it is predicted to gain under 4 meV more in the first or 8 meV in the second, and that gain is counted. One that runs out of steps may have up to 50 meV left. The size correction (after Kumagai and Oba) uses a static permittivity of 13.0.", "VASP then relaxed the perfect cell and five of the defect's structures in HSE06, on the same lattice. The perfect cell's atoms hardly moved. The valence-band top is the perfect cell's highest level, moved by HSE06's own step from its k-point to the true top, and the gap of 1.1 eV is HSE06's by our DFT code. The step from the perfect cell's highest filled level to the valence-band top is 0.26 eV, by two HSE06 runs in our DFT code on r²SCAN's structures: the perfect supercell at its one k-point, and the crystal's own cell on a k-mesh. Having only one k-point shifts that level, usually downwards through the exact exchange, and counting the step from it cancels that error.", "A carrier is widely spread in the hybrid. In so small a cell its exchange with itself and the size correction then make its level too deep, so that isn't settled.", "A charge of +1 isn't counted, since its last carriers are probably the band's own, which only so small a cell holds near the defect.", "With r²SCAN, VASP also relaxed the states that are stable or nearly so in a larger supercell, of 128 atoms whose images lie 15.7 Å apart, and corrected them likewise. That changed their energies by +0.09 eV at +1, +0.03 eV at 0, +0.04 eV at −1 and −0.09 eV at −2. HSE06 wasn't run in that cell, and its energies at those charges are given the same changes. A still larger cell might move a level by up to as much again, either way.", "As the Fermi level rises through the gap, the defect's charge seems to go from +1 to 0, then −1, then −2. (+1/0) isn't settled, and came out 0.05 eV above the valence-band top and 1.05 eV below the conduction-band bottom. (0/−1) lies 0.38 eV above the valence-band top and 0.72 eV below the conduction-band bottom. (−1/−2) lies 0.73 eV above the valence-band top and 0.36 eV below the conduction-band bottom.", "Counting from the valence-band top, the study from r²SCAN's energies, in the same gap, has (0/−1) at 0.39 eV; (−1/−2) at 0.81 eV.", "At a charge of −2, it has 4 Si at 2.45 Å, where Ge had 4 Si at 2.40 Å. At a charge of −1, with one unpaired electron and 43% of the atoms' spin on two Si, it has 4 Si at 2.47 to 2.52 Å, where Ge had 4 Si at 2.40 Å. At a charge of 0, with two unpaired electrons and 44% of the atoms' spin on three Si, it has 4 Si at 2.51 to 2.58 Å, where Ge had 4 Si at 2.40 Å. At a charge of +1, with one unpaired electron and 42% of the atoms' spin on three Si, it has 4 Si at 2.51 to 2.65 Å, where Ge had 4 Si at 2.40 Å.", "The defect's own relaxation in HSE06 gained 0.03 eV at +2, 0.02 eV at +1, 0.01 eV at 0, 0.01 eV at −1 and 0.00 eV at −2. At a charge of +1 a carrier has a wide orbital, which in so small a cell gains up to 0.11 eV too much by exchange with itself, so it may be bound that much less.", "At a charge of 0 the defect can capture an electron from the conduction-band bottom, which frees 0.72 eV. The atoms then move, by 1.2 amu^½ Å in mass-weighted distance, and give 0.14 eV to phonons, so the emission peaks at 0.58 eV. By the forces that set off that motion, the phonons' mean energy is 37 meV. That makes the band 0.17 eV wide at half its height in the cold, and 0.22 eV at 300 K. The classical barrier to capture and the Huang–Rhys factor are too sensitive to the small forces that were left on the initial structure to be given. Any error in HSE06's gap passes into these energies. Stiff modes rule the phonons' mean energy, so a Huang–Rhys factor made from it would be a lower bound. In our one test, HSE06 put the emission of C in GaN 0.6 eV too low.", "Another form of this crystal is 5 meV per atom lower, so this one may be unstable to a distortion that this supercell can't hold.", "The functionals r²SCAN, HSE06 and DD-RSH-CAM agree that this defect can turn negative (an acceptor level), and that it is stable at a charge of 0, −1 and −2. A level counts here however deep it is, and needn't dope the crystal. Further charges may be stable in HSE06 and DD-RSH-CAM. Of the levels that can be compared, (−1/−2) differs most: r²SCAN, HSE06 and DD-RSH-CAM put it 74%, 66% and 76% of the way up their gaps, and differ by 10% of the gap. These results aren't independent: each hybrid starts from r²SCAN's structures and spins and tries no other charge, and r²SCAN takes HSE06's band edges.", "The remaining notes are on the crystal's structure and ground state.", "At its size, the gap in r²SCAN is typically 20 to 40% too narrow, by our tests, and can be under half the real one."]}, "run_times": {"this_property": ["Our DFT code, r²SCAN single point (2 atoms, 6×6×6 k-mesh): 2 s on 4 vCPUs (AMD EPYC 9R05).", "Our DFT code, HSE06 single point with band energies (2 atoms, 7×7×7 k-mesh, bands at 3 k-points): 6 s on 16 vCPUs (AMD EPYC).", "Our DFT code, r²SCAN single point with band energies (2 atoms, 432 k-points, bands at 4 k-points): 3 s on 4 vCPUs (Intel Xeon 6975P-C).", "Our DFT code, r²SCAN DFPT Γ-point phonons, permittivity and Born charges with their ground state (2 atoms, 7×7×7 k-mesh, 10×10×10 k-mesh for the density and further k-points of its own for the field's response): 12 s on 4 vCPUs (Intel Xeon 6975P-C).", "pydefect, finite-size charge corrections, 23 runs: 1 to 4 s each on 4 vCPUs (AMD EPYC), summing to 53 s.", "Our DFT code, HSE06 single point of the perfect supercell for the step to the valence-band top (54 atoms, 1 k-point): 18 s on 16 vCPUs (Intel Xeon).", "Our DFT code, HSE06 single point with band edges for the step to the valence-band top (2 atoms, 576 k-points): 9 s on 16 vCPUs (Intel Xeon).", "Its runs, timed or not, include those on the perfect crystal, and the semilocal search for the defect's structures."]}}